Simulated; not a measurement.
{"formula": "TaCoAs", "space_group": "Pnma", "property": "Bader charges", "method": {"name": "r²SCAN, with Bader's analysis of the density", "program": "our DFT code", "known_error": "In our tests on over 100 crystals, our DFT code's and VASP's mean charges of an element differed by 0.01 e in the median, and by about 0.3 e at most, in perchlorates, where our DFT code's match a calculation with all the electrons."}, "notes": ["A Bader charge is not an oxidation state: in a salt it's usually smaller, and in an alloy it also counts how the atoms share the space.", "Our own script averages the atoms' charges, and gives any maximum of the density on a bond between two like atoms of a non-metal or metalloid to those atoms.", "Electrons between the atoms, as in an electride, count as an atom's unless the density has a maximum there.", "The values leave out spin–orbit coupling.", "The remaining notes are on the crystal's structure and ground state.", "r²SCAN puts the magnetic metals Cr, Fe and Co too low in energy beside many of their compounds, so one that has been made can seem unstable, most of all where that element is among its competing phases.", "r²SCAN can give a metal moments that are too large, or that the real one lacks, and can choose the wrong order."], "values": {"mean_charges_e": {"Ta": 1.2, "Co": -0.18, "As": -1.02}, "mean_basin_volumes_Å3": {"Ta": 14.0, "Co": 11.3, "As": 16.0}}, "structure": {"cell": {"a": 6.269, "b": 3.695, "c": 7.139}, "sites": [["Ta", "4c", 0.0202, 0.25, 0.169], ["Co", "4c", 0.1476, 0.25, 0.5675], ["As", "4c", 0.281, 0.25, 0.878]], "relaxed_in": "r²SCAN", "starting_structure": "a calculated one from the Materials Project"}, "ground_state": {"method": "r²SCAN", "program": "our DFT code", "energy_above_hull_meV_per_atom": 64, "magnetic_order": "ferromagnetic"}, "run_times": {"this_property": ["Our DFT code, r²SCAN single point with Bader charges (12 atoms, 512 k-points, spin-polarised): 66 s on 16 vCPUs (AMD EPYC)."]}}